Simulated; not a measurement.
{"formula": "GaV4Se8", "space_group": "F-43m", "property": "relaxed structure and ground state", "method": {"name": "r²SCAN+D3", "program": "dft", "in_general": "The crystal is relaxed with density functional theory in a plane-wave PAW code, using r²SCAN+D3, with spin. That is r²SCAN, a meta-GGA functional, with the D3(BJ) correction for dispersion forces. DFT starts from a learned potential's guess (PET-MAD or PET-OMat) where that lies near the starting structure, and from the starting structure too where the guess goes far. A few collinear magnetic orders are tried wherever a moment survives, and the relaxation keeps the starting symmetry unless such an order lowers it. All this is at 0 K, for perfectly ordered crystals, without zero-point energy, spin–orbit coupling or a Hubbard U. D3 adds an attraction between pairs of atoms, whose strength goes by their elements and their numbers of neighbours. It is used with Becke–Johnson damping and without its three-body term. D4 has one, but its pair terms differ too, since they depend on charges and have other fitted numbers. In the binding between layers, chains or molecules, that difference outweighed the triples in about half of 38 crystals that we compared. For some elements the pairs' strength can change abruptly with the number of neighbours, which put steps of up to 75 meV per atom in the energies of their measured crystals as we scaled the cells. Such steps turned up with Cr, Mn, Fe, Co, Ni, Ge, Mo, Tc, Ru, Pd, In, Sn, W, Re, Tl and Pb, though seldom with some of them.", "caveats": ["The ground state's runs didn't search the filling of the open d or f shell, so a state of lower energy, perhaps with a gap, may have been missed."]}, "notes": ["The V ions lie on a symmetry axis with their d level partly filled, and no run started from a Jahn–Teller distortion that alternates from ion to ion. So r²SCAN+D3 could have missed a gap that needs such a distortion, or an order of the orbitals or charges."], "values": {"volume_Å3_per_atom": 19.96, "density_g_per_cm3": 5.79, "formation_energy_eV_per_atom": -0.916, "band_gap_eV": 0.0, "magnetic_order": "ferromagnetic", "net_spin_moment_μB_per_formula_unit": 5.0, "largest_atomic_spin_moment_μB": 1.27}, "structure": {"cell": {"a": 10.125}, "sites": [["Ga", "4a", 0, 0, 0], ["V", "16e", 0.396, 0.396, 0.396], ["Se", "16e", 0.1366, 0.1366, 0.1366], ["Se", "16e", 0.6317, 0.6317, 0.6317]], "relaxed_in": "r²SCAN+D3", "starting_structure": "a measured one from the Crystallography Open Database", "before_relaxation": {"space_group": "F-43m", "cell": {"a": 10.135}, "sites": [["Ga", "4a", 0, 0, 0], ["V", "16e", 0.3966, 0.3966, 0.3966], ["Se", "16e", 0.1363, 0.1363, 0.1363], ["Se", "16e", 0.6322, 0.6322, 0.6322]]}}, "measured": ["Measured at an unlisted temperature: a = 10.135 Å (Haeuseler et al., International Journal of Inorganic Materials 3, 409, 2001; COD 1526225). The relaxed volume is 0.3% smaller. In the measured cell, the relaxed fractional coordinates put every atom within 0.02 Å of its measured place."], "notes_on_the_results": {"notes": ["Relaxed GaV₄Se₈: space group F-43m, 13 atoms in the primitive cell, 19.96 Å³ per atom, 5.79 g/cm³", "Neighbours: Ga has 4 Se at 2.39 Å [GaSe₄ tetrahedron]. V has 6 Se (3 at 2.42 and 3 at 2.67 Å) and 3 V at 2.98 Å [VSe₆ octahedron, uneven bonds, angles 75 to 102°]. Se1 has 1 Ga at 2.39 Å and 3 V at 2.67 Å. Se2 has 3 V at 2.42 Å.", "Formation energy: −0.916 eV per atom, from α-Ga (space group Cmce), bcc V (space group Im-3m) and trigonal Se (space group P3_121).", "Magnetism: ferromagnetic, with a net moment of 5.00 μB per formula unit (μ₀M = 0.225 T). The moments within atomic spheres, whose radii are about 0.4 of each atom's shortest bond and so grow with it, are V 1.27, Se1 −0.06, Se2 −0.12 μB.", "This is the lowest state found from six collinear starts. On the structure relaxed from parallel spins, rougher runs with fewer k-points give the states these energies in meV per V, by the share of V–V pairs that are opposed: parallel, 0; none at 2.98 Å, 2/3 at 4.18 Å and 2/3 at 6.23 Å, +12.2; 2/3 at 2.98 Å, none at 4.18 Å and 2/3 at 6.23 Å, +108; 2/3 at 2.98 Å, 2/3 at 4.18 Å and 2/3 at 6.23 Å, +121. With the full k-points, and relaxed only where that promised a gain, the best other state lies 12.2 meV per V higher. The list leaves out further states, from +123 up.", "Band gap (r²SCAN+D3): none, or under 0.05 eV, as the valence and conduction bands touch or nearly do. They are at most 0.02 eV apart, and the search goes no further. The density of states at the Fermi level, averaged over about 0.1 eV, is 0.05 per eV per atom. Its spin polarisation is 99%, in favour of the minority spin. It is a half-metal: the majority spin has a gap of 1.07 eV, with the Fermi level 0.82 eV above the gap's lower edge."]}, "run_times": {"this_calculation": ["r²SCAN+D3 single point, 6 runs (13 atoms): from 7 s (5×5×5 k-mesh, light settings) to 33 s (432 k-points, spin-polarised) on 4 vCPUs (AMD EPYC), summing to 1.8 min.", "r²SCAN+D3 single point, 4 runs (26 atoms, spin-polarised): from 12 s (64 k-points, light settings) to 27 s (216 k-points) on 16 vCPUs (AMD EPYC), summing to 71 s.", "r²SCAN+D3 relaxation (13 atoms, 6×6×6 k-mesh, spin-polarised, 6 steps): 17 s on 16 vCPUs (AMD EPYC).", "r²SCAN+D3 single point (13 atoms, 5×5×5 k-mesh, spin-polarised, light settings): 52 s on 4 vCPUs (AMD EPYC).", "r²SCAN+D3 single point with band energies, 5 runs (13 atoms, 432 k-points, spin-polarised): from 15 s (bands at 13 k-points) to 45 s (bands at 110 k-points) on 16 vCPUs (AMD EPYC), summing to 2.2 min.", "s-dftd3, D3 dispersion energies at several volumes (13 atoms): 1 s on 4 vCPUs (AMD EPYC).", "Together these used 69 vCPU-minutes."]}}